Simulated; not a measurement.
{"formula": "Pb3Yb4O12", "space_group": "P-1", "property": "effective masses", "method": {"name": "r²SCAN without spin–orbit coupling or phonons, as the bare bands' conductivity masses, averaged over each edge's carriers at 300 K", "program": "The DFT code and BoltzTraP2 26.3.1"}, "notes": ["A carrier's mass is the harmonic mean over directions.", "The distance to the next band is the least at one k-point, among the states within 0.1 eV of the edge.", "Spin–orbit coupling on its heavy atoms can change the masses markedly.", "The moments are held in their order, which a real crystal may have lost at 300 K. Another order, even of nearly the same energy, can halve or double a heavy mass.", "Values are capped at 50 mₑ. A heavier mass is only rough, and the interpolation's noise can make it far too light.", "The remaining notes are on the crystal's structure and ground state.", "r²SCAN binds trivalent Yb too weakly, by about 0.6 eV for each Yb atom beyond its usual error, and divalent YbCl₂ by 0.4, in our tests against measurement. It also puts Yb's filled 4f levels too high, which narrows the gap of a compound of divalent Yb or closes it.", "Beside the open 4f shell of trivalent Ce, Eu or Yb, the gap in r²SCAN usually opens at the 4f levels, and was 4 to 8 times too narrow in our tests on five oxides.", "With spin–orbit coupling a gap in r²SCAN is usually too narrow, so it needn't be nearer the real one than the gap without.", "r²SCAN can choose the wrong magnetic order, or give one to a crystal that really has none."], "caution": "Some of these results are doubtful; see the notes after them.", "structure": {"cell": {"a": 6.36, "b": 6.418, "c": 6.599, "alpha": 100.44, "beta": 98.74, "gamma": 99.42}, "sites": [["Pb", "1a", 0, 0, 0], ["Pb", "2i", 0.1492, 0.6017, 0.3232], ["Yb", "2i", 0.3045, 0.1313, 0.6101], ["Yb", "2i", 0.3967, 0.6997, 0.8628], ["O", "2i", 0.0461, 0.675, 0.8953], ["O", "2i", 0.0761, 0.9239, 0.3163], ["O", "2i", 0.1785, 0.4242, 0.5805], ["O", "2i", 0.3193, 0.0645, 0.9369], ["O", "2i", 0.4238, 0.8169, 0.5731], ["O", "2i", 0.4238, 0.5871, 0.1736]], "relaxed_in": "r²SCAN", "starting_structure": "a guess, made by putting other elements into another crystal's structure, and relaxing or resizing it with learned potentials"}, "values": {"electron_mass_mₑ": "over 50", "electron_masses_by_direction_mₑ": {"at 24° from [111]": 43, "at 8° from a": "over 50", "at 12° from [01−1]": "over 50"}, "electron_density_of_states_mass_mₑ": 18, "effective_density_of_conduction_states_at_300_K_per_cm3": 2e+21, "distance_to_the_next_conduction_band_of_its_spin_eV": 0.0, "hole_mass_mₑ": 9.8, "hole_masses_by_direction_mₑ": {"at 12° from [1−11]": 5.5, "at 7° from [111]": 8.7, "at 7° from [10−1]": "over 50"}, "hole_density_of_states_mass_mₑ": 8.8, "effective_density_of_valence_states_at_300_K_per_cm3": 6.6e+20, "distance_to_the_next_valence_band_of_its_spin_eV": 0.01}, "ground_state": {"method": "r²SCAN", "program": "dft", "energy_above_hull_meV_per_atom": 0, "magnetic_order": "antiferromagnetic", "kind_of_order_is_decided_in_this_method": false}, "notes_on_the_results": {"notes": ["Electrons: 43.4 mₑ at 24° from [111], 74 at 8° from a and 89 at 12° from [01−1], with a harmonic mean of 63. Their density-of-states mass, with all bands and valleys, is 18.4 mₑ. At the edge's own wavevector, the next band of its spin lies 0.07 eV higher. Among the states within 0.1 eV of the edge, that vertical distance falls to zero.", "Holes: 5.49 mₑ at 12° from [1−11], 8.74 at 7° from [111] and 94 at 7° from [10−1], with a harmonic mean of 9.77. Their density-of-states mass, with all bands and valleys, is 8.81 mₑ. At the edge's own wavevector, the next band of its spin lies 0.05 eV lower. Among the states within 0.1 eV of the edge, that vertical distance falls to about 0.01 eV.", "The gap of these bands, 0.87 eV, is well under HSE06's, 2.51, so their edges may be other states than the real ones, or have other shapes.", "The magnetic cell is twice as large as the crystal's primitive cell. That folds the bands, so the next band can be the same one, brought from another wavevector.", "The remaining notes are on the crystal's structure and ground state.", "The magnetic order is undecided, since the lowest states are too close to rank with confidence.", "The ground state's band edges weren't searched for again with spin–orbit coupling, so its gap with that may be too wide."], "on_the_method": {"known_error": "We have no test on magnets or on bands as narrow as its electrons' and holes', whose masses depend strongly on the functional, and whose real carriers often hop as small polarons."}}, "run_times": {"this_property": ["r²SCAN single point with band energies, 8 runs (38 atoms, 84 k-points, spin-polarised): from 88 s (bands at 34 k-points) to 4.4 min (bands at 160 k-points) on 16 vCPUs (Intel Xeon), summing to 24 min.", "BoltzTraP2, band interpolation and Boltzmann transport (38 atoms, 34 bands, 334 irreducible k-points): 10 s on 4 vCPUs (AMD EPYC).", "Together these used 6.4 vCPU-hours."]}}